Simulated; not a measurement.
{"formula": "Ag5Au", "space_group": "Cmmm", "property": "relaxed structure and formation energy", "method": {"name": "r²SCAN", "program": "dft", "known_error": "On alloys and other crystals with few anions or none in our tests, it missed measured formation enthalpies by 0.05 eV per atom and volumes by 1.5% on average. Its competing phases and elements may have used one too. Put on one zero, their energies agreed within 0.13 meV per atom in nine of ten, but about one magnetic run in fifty ended in another state."}, "notes": ["A learned potential took the relaxation's first steps, and DFT finished it. No distortion of lower symmetry was looked for, except any that an order of spins or orbitals brings, so the crystal may be unstable against one.", "The values with spin–orbit coupling rest on a further run, with no atom moved. All the others leave it out.", "The hull is built from a list of measured and predicted phases of these elements, in the same method. Most of those were relaxed by a learned potential and then loosely by DFT, which in a few left the potential's cell as it was.", "In our tests the cohesive energies of 22 transition metals missed by 0.4 eV per atom on average, and a compound carries its elements' errors in proportion.", "The states at the Fermi level are averaged over about 0.1 eV.", "A label such as Ag1 counts that element's sites, in the structure's order.", "The formation energy is relative to fcc Ag and fcc Au.", "Our list of phases has no other structure of this formula, so none was compared."], "values": {"formation_energy_eV_per_atom": -0.039, "energy_above_hull_meV_per_atom": 3, "cohesive_energy_eV_per_atom": 3.0, "band_gap_eV": 0.0, "states_at_fermi_level_per_eV_per_atom": 0.24, "unenhanced_sommerfeld_coefficient_mJ_per_K2_per_mol_of_atoms": 0.57, "density_g_per_cm3": 11.77, "volume_Å3_per_atom": 17.31, "magnetic_order": "none", "formation_energy_with_spin_orbit_eV_per_atom": -0.037, "band_gap_with_spin_orbit_eV": 0.0, "states_at_fermi_level_with_spin_orbit_per_eV_per_atom": 0.25, "dimensions_of_bonding": 3, "is_polar": false, "nearest_neighbours_Å": {"Ag–Ag": 2.9, "Ag–Au": 2.9}, "neighbours": {"Ag1": "4 Au at 2.90 Å and 8 Ag (4 at 2.90 and 4 at 2.91 Å) [cuboctahedron]", "Ag2": "10 Ag (6 at 2.90 and 4 at 2.91 Å) and 2 Au at 2.90 Å [cuboctahedron]", "Ag3": "10 Ag (8 at 2.90 and 2 at 2.91 Å) and 2 Au at 2.91 Å [cuboctahedron]", "Au": "12 Ag (8 at 2.90 and 4 at 2.91 Å) [cuboctahedron]"}, "lowest_mixture_of_other_formulas": [{"formula": "Ag8Au", "space_group": "I4/mmm", "share_of_atoms": 0.6, "formation_energy_eV_per_atom": -0.03, "structure_is_from": "Alexandria"}, {"formula": "Ag3Au", "space_group": "Pm-3m", "share_of_atoms": 0.4, "formation_energy_eV_per_atom": -0.059, "structure_is_from": "the Materials Project"}], "energy_above_that_mixture_meV_per_atom": 3}, "structure": {"cell": {"a": 4.117, "b": 12.348, "c": 4.087}, "sites": [["Ag", "2a", 0, 0, 0], ["Ag", "4i", 0, 0.3333, 0], ["Ag", "4j", 0, 0.167, 0.5], ["Au", "2c", 0.5, 0, 0.5]], "relaxed_in": "r²SCAN", "before_relaxation": {"source": "a calculated one from the Alexandria database", "space_group": "Cmmm", "cell": {"a": 4.133, "b": 12.445, "c": 4.18}, "sites": [["Ag", "2a", 0, 0, 0], ["Ag", "4i", 0, 0.3335, 0], ["Ag", "4j", 0, 0.1668, 0.5], ["Au", "2c", 0.5, 0, 0.5]]}}, "notes_on_the_results": {"notes": ["The relaxed crystal is itself among the listed phases, one from Alexandria.", "No lower state came from starting with parallel spins."]}, "run_times": {"relaxation_and_ground_state": ["The learned potential PET-MAD, first guess at the structure, which DFT may not use (6 atoms): 10 s on 4 vCPUs (AMD EPYC).", "r²SCAN single point, 5 runs (6 atoms): from 6 s (288 k-points, light settings) to 12 s (864 k-points) on 4 vCPUs (AMD EPYC), summing to 43 s.", "r²SCAN relaxation (6 atoms, 324 k-points, 5 steps): 11 s on 4 vCPUs (AMD EPYC).", "r²SCAN relaxation (6 atoms, 864 k-points, 4 steps): 10 s on 16 vCPUs (AMD EPYC).", "r²SCAN single point with band energies (6 atoms, 400 k-points, bands at 318 k-points): 7 s on 16 vCPUs (AMD EPYC).", "r²SCAN single point with density of states (6 atoms, 192 k-points, 1,536-point k-mesh for the density of states): 16 s on 4 vCPUs (AMD EPYC).", "r²SCAN+SOC single point with density of states (6 atoms, 192 k-points, 1,536-point k-mesh for the density of states): 23 s on 16 vCPUs (AMD EPYC).", "Together these used 16 vCPU-minutes."]}}